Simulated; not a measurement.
{"formula": "MnRuRhGa", "space_group": "F-43m", "property": "plasma frequency and Fermi velocity", "method": {"name": "r²SCAN", "program": "The DFT code and BoltzTraP2 26.3.1", "known_error": "In our tests on 28 metals, its plasma frequencies missed the measured ones by 13% in the median and were mostly too high, most of all in the magnets Fe and FeSn, at 1.7 and 2.6 times the measured."}, "notes": ["BoltzTraP2 interpolated the bands from 213 irreducible k-points. The sums over the Fermi surface are at 300 K, without spin–orbit coupling, averaged over magnetic domains. The plasma frequency is Drude's, unscreened. All electrons are taken to have one mean free path λ, which isn't calculated. Correlations that make electrons heavier are left out.", "These are the figures of the magnetic order that is given, and can change much with that order.", "The remaining notes are on the crystal's structure and ground state.", "r²SCAN can give a metal moments that are too large, or that the real one lacks, and can choose the wrong order."], "caution": "The crystal's structure or ground state is in some doubt; see the notes after the results.", "structure": {"cell": {"a": 5.995}, "sites": [["Mn", "4a", 0, 0, 0], ["Ru", "4c", 0.25, 0.25, 0.25], ["Rh", "4d", 0.75, 0.75, 0.75], ["Ga", "4b", 0.5, 0.5, 0.5]], "relaxed_in": "r²SCAN", "starting_structure": "a calculated one from the Alexandria database"}, "values": {"plasma_frequency_eV": 3.53, "rms_fermi_velocity_1e5_m_per_s": 3.58, "resistivity_times_mean_free_path_1e-16_ohm_m2": 15.1}, "ground_state": {"method": "r²SCAN", "program": "dft", "energy_above_hull_meV_per_atom": 11, "magnetic_order": "antiferromagnetic"}, "notes_on_the_results": {"notes": ["On their own k-mesh, these sums have 0.50 states per eV and atom at the Fermi level.", "The remaining notes are on the crystal's structure and ground state.", "In its magnetic order, a distortion shifts atoms by up to 0.01 Å, which is averaged out in the structure that is given."]}, "run_times": {"this_property": ["r²SCAN single point with band energies, 3 runs (8 atoms, 864 k-points, spin-polarised): from 15 s (bands at 98 k-points) to 29 s (bands at 320 k-points) on 16 vCPUs (AMD EPYC), summing to 67 s.", "BoltzTraP2, band interpolation and Boltzmann transport, 2 runs (8 atoms, 12 bands): 6 s (98 irreducible k-points) and 6 s (213 irreducible k-points) on 4 vCPUs (AMD EPYC).", "Together these used 19 vCPU-minutes."]}}